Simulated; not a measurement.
{"material": "amorphous Sr₀.₉Tb₀.₁O₁.₀₅ on GaN", "family": "amorphous insulators on GaN and silicon carbide", "design": {"channel": "GaN", "host": "Sr", "guest": "Tb", "share": 0.1, "nitrogen": 0}, "what": "one periodic stack of amorphous Sr₀.₉Tb₀.₁O₁.₀₅ and GaN(0001), with two interfaces", "formula": "Ga120Sr50Tb6H18N120O68", "method": "Quenched from the melt with the learned potential PET-MAD, and partly relaxed in r²SCAN (our DFT code) with the channel's inner planes held. The barriers use this stack's line-up, HSE06 edges for the channel, and dielectric-dependent PBE0 edges for the vibrating glass. The channel is two mirrored halves, whose backs are capped with hydrogen and face each other across a gap.", "check_against_measurements": {"summary": "Barriers for holes were compared with 18 photoemission values from three groups, mostly of simple oxides on GaN. A change of insulator within one group's values was 0.63 eV off, against 1.03 eV for predicting no change, but among the metal oxides alone it was hardly better than predicting no change. Barriers for electrons failed the same check (1.6 eV off, no better than no change), and oxynitrides, the interface's own dipole and the other properties are unchecked.", "properties": {"barrier for holes": {"bar": "missed, with an error in a change of 0.63 eV, where 0.5 was allowed and predicting no change gives 1.03", "least_change_taken_as_resolved": "0.65 eV"}}, "failed": {"barrier for electrons": "an error in a change of 1.63 eV, against a bar of 0.50 and 1.60 for predicting no change"}}, "known_limit": "Against 12 measured cases on GaN and SiC, ten of this method's conduction edges were within about 0.8 eV, as often high as low. MgO's was about 3 eV too low, and that of an oxide of Al and Ti 1.5 eV too high. So a change in the barrier for electrons between insulators was no better than predicting none. Where our DFT code holds a lanthanide's 4f shell in the core, it uses pslibrary's PAW files with an added f projector. That projector was set by agreement with VASP, so a repeat in VASP isn't wholly independent.", "caveats": ["The learned potential treated Tb as Y. DFT has Tb with its 4f shell in the core, so the edges leave out any 4f levels.", "By our own rule, a cell is partly crystallised if its cations' strongest Bragg peak is over half a perfect crystal's. Glassy ones have 0.15 to 0.4 of it, and some lie between.", "The hybrid's gaps of these glasses can miss those of real films by about 2 eV either way. Silica's is 9.9 eV against a measured 8.9 (Afanas'ev and Stesmans, 2000), and MgO's barriers on GaN are 2.3 eV for holes and 0.1 for electrons, against a measured 1.2 and 2.8 (Supardan and colleagues, 2019)."], "quench_ps": 13.8, "partly_crystallised": false, "strongest_bragg_peak_of_the_cations": 0.465, "barriers_ev": {"electrons": 1.319, "holes": -0.314}, "r2scan_gap_at_one_k_point_ev": 1.244, "largest_force_left_ev_angstrom": 0.228, "structure_from_learned_potential": {"lattice_angstrom": [[9.567, 5.524, 0.0], [-9.567, 5.524, 0.0], [0.0, 0.0, 55.67]], "sites_fractional": [["Ga", 0.0018, 0.5009, 0.497], ["Ga", 0.1595, 0.82, 0.5058], ["Ga", 0.0094, 0.0035, 0.506], ["Ga", 0.164, 0.3417, 0.5069], ["Ga", 0.3507, 0.6718, 0.5066], ["Ga", 0.3348, 0.1676, 0.4977], ["Ga", 0.4945, 0.4873, 0.5071], ["Ga", 0.664, 0.832, 0.4958], ["Ga", 0.4985, 0.0092, 0.5066], ["Ga", 0.6813, 0.3396, 0.5059], ["Ga", 0.8315, 0.6735, 0.5053], ["Ga", 0.8282, 0.1562, 0.5062], ["N", 0.1772, 0.6639, 0.4925], ["N", 0.3253, 0.9934, 0.493], ["N", 0.1697, 0.1759, 0.493], ["N", 0.3354, 0.499, 0.4939], ["N", 0.5018, 0.8446, 0.492], ["N", 0.5088, 0.331, 0.4925], ["N", 0.6574, 0.6589, 0.4925], ["N", 0.839, 0.997, 0.4923], ["N", 0.6688, 0.1678, 0.4935], ["N", 0.8378, 0.5103, 0.4918], ["N", 0.0017, 0.8345, 0.4931], ["N", 0.9925, 0.3267, 0.4927], ["Ga", 0.1703, 0.6685, 0.457], ["Ga", 0.3324, 0.9972, 0.4572], ["Ga", 0.1652, 0.1681, 0.4573], ["Ga", 0.3337, 0.4998, 0.4586], ["Ga", 0.4973, 0.8347, 0.4567], ["Ga", 0.5031, 0.3352, 0.4571], ["Ga", 0.6653, 0.6628, 0.4569], ["Ga", 0.8366, 0.0022, 0.4568], ["Ga", 0.6669, 0.1667, 0.4583], ["Ga", 0.8319, 0.5011, 0.4567], ["Ga", 0.0004, 0.8336, 0.4581], ["Ga", 0.9992, 0.3303, 0.4571], ["N", 0.0, 0.5, 0.4458], ["N", 0.1667, 0.8333, 0.4458], ["N", 0.0, 0.0, 0.4458], ["N", 0.1667, 0.3333, 0.4458], ["N", 0.3333, 0.6667, 0.4458], ["N", 0.3333, 0.1667, 0.4458], ["N", 0.5, 0.5, 0.4458], ["N", 0.6667, 0.8333, 0.4458], ["N", 0.5, 0.0, 0.4458], ["N", 0.6667, 0.3333, 0.4458], ["N", 0.8333, 0.6667, 0.4458], ["N", 0.8333, 0.1667, 0.4458], ["Ga", 0.0, 0.5, 0.4107], ["Ga", 0.1667, 0.8333, 0.4107], ["Ga", 0.0, 0.0, 0.4107], ["Ga", 0.1667, 0.3333, 0.4107], ["Ga", 0.3333, 0.6667, 0.4107], ["Ga", 0.3333, 0.1667, 0.4107], ["Ga", 0.5, 0.5, 0.4107], ["Ga", 0.6667, 0.8333, 0.4107], ["Ga", 0.5, 0.0, 0.4107], ["Ga", 0.6667, 0.3333, 0.4107], ["Ga", 0.8333, 0.6667, 0.4107], ["Ga", 0.8333, 0.1667, 0.4107], ["N", 0.1667, 0.6667, 0.3992], ["N", 0.3333, 1.0, 0.3992], ["N", 0.1667, 0.1667, 0.3992], ["N", 0.3333, 0.5, 0.3992], ["N", 0.5, 0.8333, 0.3992], ["N", 0.5, 0.3333, 0.3992], ["N", 0.6667, 0.6667, 0.3992], ["N", 0.8333, 1.0, 0.3992], ["N", 0.6667, 0.1667, 0.3992], ["N", 0.8333, 0.5, 0.3992], ["N", 0.0, 0.8333, 0.3992], ["N", 1.0, 0.3333, 0.3992], ["Ga", 0.1667, 0.6667, 0.364], ["Ga", 0.3333, 1.0, 0.364], ["Ga", 0.1667, 0.1667, 0.364], ["Ga", 0.3333, 0.5, 0.364], ["Ga", 0.5, 0.8333, 0.364], ["Ga", 0.5, 0.3333, 0.364], ["Ga", 0.6667, 0.6667, 0.364], ["Ga", 0.8333, 1.0, 0.364], ["Ga", 0.6667, 0.1667, 0.364], ["Ga", 0.8333, 0.5, 0.364], ["Ga", 0.0, 0.8333, 0.364], ["Ga", 1.0, 0.3333, 0.364], ["N", 0.0, 0.5, 0.3525], ["N", 0.1667, 0.8333, 0.3525], ["N", 0.0, 0.0, 0.3525], ["N", 0.1667, 0.3333, 0.3525], ["N", 0.3333, 0.6667, 0.3525], ["N", 0.3333, 0.1667, 0.3525], ["N", 0.5, 0.5, 0.3525], ["N", 0.6667, 0.8333, 0.3525], ["N", 0.5, 0.0, 0.3525], ["N", 0.6667, 0.3333, 0.3525], ["N", 0.8333, 0.6667, 0.3525], ["N", 0.8333, 0.1667, 0.3525], ["Ga", 0.0, 0.5, 0.3174], ["Ga", 0.1667, 0.8333, 0.3174], ["Ga", 0.0, 0.0, 0.3174], ["Ga", 0.1667, 0.3333, 0.3174], ["Ga", 0.3333, 0.6667, 0.3174], ["Ga", 0.3333, 0.1667, 0.3174], ["Ga", 0.5, 0.5, 0.3174], ["Ga", 0.6667, 0.8333, 0.3174], ["Ga", 0.5, 0.0, 0.3174], ["Ga", 0.6667, 0.3333, 0.3174], ["Ga", 0.8333, 0.6667, 0.3174], ["Ga", 0.8333, 0.1667, 0.3174], ["N", 0.1667, 0.6667, 0.3059], ["N", 0.3333, 1.0, 0.3059], ["N", 0.1667, 0.1667, 0.3059], ["N", 0.3333, 0.5, 0.3059], ["N", 0.5, 0.8333, 0.3059], ["N", 0.5, 0.3333, 0.3059], ["N", 0.6667, 0.6667, 0.3059], ["N", 0.8333, 1.0, 0.3059], ["N", 0.6667, 0.1667, 0.3059], ["N", 0.8333, 0.5, 0.3059], ["N", 0.0, 0.8333, 0.3059], ["N", 1.0, 0.3333, 0.3059], ["H", 0.3333, 1.0, 0.2876], ["H", 0.1667, 0.1667, 0.2876], ["H", 0.3333, 0.5, 0.2876], ["H", 0.5, 0.8333, 0.2876], ["H", 0.6667, 0.6667, 0.2876], ["H", 0.6667, 0.1667, 0.2876], ["H", 0.8333, 0.5, 0.2876], ["H", 0.0, 0.8333, 0.2876], ["H", 1.0, 0.3333, 0.2876], ["Ga", 0.0109, 0.5083, 0.9965], ["Ga", 0.1792, 0.8432, 0.9995], ["Ga", 0.9887, 0.9855, 0.9974], ["Ga", 0.1614, 0.3272, 0.0063], ["Ga", 0.3319, 0.6641, 0.0087], ["Ga", 0.3302, 0.1736, 0.9979], ["Ga", 0.5028, 0.5152, 0.9977], ["Ga", 0.6693, 0.8345, 0.0063], ["Ga", 0.5062, 0.999, 0.9985], ["Ga", 0.66, 0.3263, 0.998], ["Ga", 0.8359, 0.6586, 0.9983], ["Ga", 0.841, 0.1745, 0.9975], ["N", 0.1696, 0.6723, 0.0124], ["N", 0.3443, 0.0124, 0.0109], ["N", 0.1563, 0.1572, 0.0112], ["N", 0.331, 0.4954, 0.0125], ["N", 0.5004, 0.8304, 0.0132], ["N", 0.4988, 0.3432, 0.0098], ["N", 0.6725, 0.6687, 0.0117], ["N", 0.8341, 0.0039, 0.0113], ["N", 0.6707, 0.1651, 0.0108], ["N", 0.835, 0.4918, 0.0102], ["N", 0.003, 0.8287, 0.0107], ["N", 0.0027, 0.3409, 0.0117], ["Ga", 0.1629, 0.6669, 0.0475], ["Ga", 0.3353, 0.0022, 0.0459], ["Ga", 0.1657, 0.1626, 0.0469], ["Ga", 0.3347, 0.4981, 0.0484], ["Ga", 0.5013, 0.8361, 0.0486], ["Ga", 0.5004, 0.3341, 0.0454], ["Ga", 0.668, 0.6648, 0.0471], ["Ga", 0.8364, 0.0034, 0.0468], ["Ga", 0.6676, 0.1672, 0.0457], ["Ga", 0.8331, 0.498, 0.0454], ["Ga", 0.9999, 0.8323, 0.0458], ["Ga", 0.9978, 0.3347, 0.0469], ["N", 0.0, 0.5, 0.0581], ["N", 0.1667, 0.8333, 0.0581], ["N", 0.0, 0.0, 0.0581], ["N", 0.1667, 0.3333, 0.0581], ["N", 0.3333, 0.6667, 0.0581], ["N", 0.3333, 0.1667, 0.0581], ["N", 0.5, 0.5, 0.0581], ["N", 0.6667, 0.8333, 0.0581], ["N", 0.5, 0.0, 0.0581], ["N", 0.6667, 0.3333, 0.0581], ["N", 0.8333, 0.6667, 0.0581], ["N", 0.8333, 0.1667, 0.0581], ["Ga", 0.0, 0.5, 0.0933], ["Ga", 0.1667, 0.8333, 0.0933], ["Ga", 0.0, 0.0, 0.0933], ["Ga", 0.1667, 0.3333, 0.0933], ["Ga", 0.3333, 0.6667, 0.0933], ["Ga", 0.3333, 0.1667, 0.0933], ["Ga", 0.5, 0.5, 0.0933], ["Ga", 0.6667, 0.8333, 0.0933], ["Ga", 0.5, 0.0, 0.0933], ["Ga", 0.6667, 0.3333, 0.0933], ["Ga", 0.8333, 0.6667, 0.0933], ["Ga", 0.8333, 0.1667, 0.0933], ["N", 0.1667, 0.6667, 0.1048], ["N", 0.3333, 1.0, 0.1048], ["N", 0.1667, 0.1667, 0.1048], ["N", 0.3333, 0.5, 0.1048], ["N", 0.5, 0.8333, 0.1048], ["N", 0.5, 0.3333, 0.1048], ["N", 0.6667, 0.6667, 0.1048], ["N", 0.8333, 1.0, 0.1048], ["N", 0.6667, 0.1667, 0.1048], ["N", 0.8333, 0.5, 0.1048], ["N", 0.0, 0.8333, 0.1048], ["N", 1.0, 0.3333, 0.1048], ["Ga", 0.1667, 0.6667, 0.14], ["Ga", 0.3333, 1.0, 0.14], ["Ga", 0.1667, 0.1667, 0.14], ["Ga", 0.3333, 0.5, 0.14], ["Ga", 0.5, 0.8333, 0.14], ["Ga", 0.5, 0.3333, 0.14], ["Ga", 0.6667, 0.6667, 0.14], ["Ga", 0.8333, 1.0, 0.14], ["Ga", 0.6667, 0.1667, 0.14], ["Ga", 0.8333, 0.5, 0.14], ["Ga", 0.0, 0.8333, 0.14], ["Ga", 1.0, 0.3333, 0.14], ["N", 0.0, 0.5, 0.1515], ["N", 0.1667, 0.8333, 0.1515], ["N", 0.0, 0.0, 0.1515], ["N", 0.1667, 0.3333, 0.1515], ["N", 0.3333, 0.6667, 0.1515], ["N", 0.3333, 0.1667, 0.1515], ["N", 0.5, 0.5, 0.1515], ["N", 0.6667, 0.8333, 0.1515], ["N", 0.5, 0.0, 0.1515], ["N", 0.6667, 0.3333, 0.1515], ["N", 0.8333, 0.6667, 0.1515], ["N", 0.8333, 0.1667, 0.1515], ["Ga", 0.0, 0.5, 0.1866], ["Ga", 0.1667, 0.8333, 0.1866], ["Ga", 0.0, 0.0, 0.1866], ["Ga", 0.1667, 0.3333, 0.1866], ["Ga", 0.3333, 0.6667, 0.1866], ["Ga", 0.3333, 0.1667, 0.1866], ["Ga", 0.5, 0.5, 0.1866], ["Ga", 0.6667, 0.8333, 0.1866], ["Ga", 0.5, 0.0, 0.1866], ["Ga", 0.6667, 0.3333, 0.1866], ["Ga", 0.8333, 0.6667, 0.1866], ["Ga", 0.8333, 0.1667, 0.1866], ["N", 0.1667, 0.6667, 0.1981], ["N", 0.3333, 1.0, 0.1981], ["N", 0.1667, 0.1667, 0.1981], ["N", 0.3333, 0.5, 0.1981], ["N", 0.5, 0.8333, 0.1981], ["N", 0.5, 0.3333, 0.1981], ["N", 0.6667, 0.6667, 0.1981], ["N", 0.8333, 1.0, 0.1981], ["N", 0.6667, 0.1667, 0.1981], ["N", 0.8333, 0.5, 0.1981], ["N", 0.0, 0.8333, 0.1981], ["N", 1.0, 0.3333, 0.1981], ["H", 0.3333, 1.0, 0.2164], ["H", 0.1667, 0.1667, 0.2164], ["H", 0.3333, 0.5, 0.2164], ["H", 0.5, 0.8333, 0.2164], ["H", 0.6667, 0.6667, 0.2164], ["H", 0.6667, 0.1667, 0.2164], ["H", 0.8333, 0.5, 0.2164], ["H", 0.0, 0.8333, 0.2164], ["H", 1.0, 0.3333, 0.2164], ["O", 0.6609, 0.4845, 0.6477], ["O", 0.0316, 0.3713, 0.8382], ["O", 0.8004, 0.6945, 0.5368], ["O", 0.2037, 0.2571, 0.5841], ["Sr", 0.0071, 0.1484, 0.8261], ["Tb", 0.2656, 0.1224, 0.7636], ["Sr", 0.9175, 0.4876, 0.7253], ["Sr", 0.0067, 0.498, 0.5594], ["O", 0.6706, 0.4472, 0.7129], ["O", 0.7027, 0.2118, 0.9077], ["O", 0.0898, 0.9559, 0.9154], ["O", 0.4277, 0.7084, 0.5369], ["O", 0.8407, 0.148, 0.797], ["O", 0.6954, 0.5156, 0.9196], ["Sr", 0.6889, 0.3185, 0.6752], ["O", 0.2595, 0.036, 0.7295], ["Sr", 0.3558, 0.5105, 0.5658], ["Sr", 0.046, 0.3616, 0.6739], ["O", 0.3199, 0.8009, 0.6459], ["O", 0.8364, 0.4552, 0.8685], ["O", 0.2299, 0.9513, 0.5864], ["O", 0.6058, 0.6392, 0.5783], ["O", 0.51, 0.349, 0.8592], ["Sr", 0.7101, 0.4499, 0.8329], ["Sr", 0.2856, 0.297, 0.8793], ["O", 0.4436, 0.9798, 0.856], ["O", 0.7264, 0.8525, 0.6517], ["Sr", 0.9024, 0.2732, 0.8779], ["Sr", 0.1058, 0.0511, 0.6111], ["Sr", 0.3417, 0.5771, 0.7179], ["Sr", 0.4031, 0.0667, 0.9453], ["O", 0.6714, 0.1572, 0.6403], ["O", 0.8827, 0.5908, 0.585], ["Sr", 0.3283, 0.8266, 0.5615], ["O", 0.4126, 0.4802, 0.6863], ["O", 0.635, 0.2341, 0.8135], ["Sr", 0.782, 0.3935, 0.6172], ["O", 0.8052, 0.0497, 0.8568], ["O", 0.907, 0.2745, 0.5866], ["Sr", 0.0998, 0.6992, 0.6701], ["Sr", 0.5759, 0.9534, 0.888], ["O", 0.8923, 0.2019, 0.9662], ["O", 0.0121, 0.4966, 0.6409], ["O", 0.9349, 0.6866, 0.7523], ["O", 0.8135, 0.6208, 0.9665], ["O", 0.0659, 0.2317, 0.9014], ["O", 0.8095, 0.3674, 0.765], ["O", 0.5808, 0.3066, 0.5839], ["Sr", 0.9771, 0.9487, 0.6676], ["O", 0.9418, 0.7491, 0.6908], ["O", 0.5262, 0.6319, 0.7505], ["O", 0.0407, 0.1785, 0.6433], ["O", 0.1283, 0.7542, 0.5367], ["Sr", 0.0591, 0.5845, 0.8492], ["O", 0.2968, 0.1928, 0.9663], ["Sr", 0.4094, 0.034, 0.6415], ["Sr", 0.0539, 0.8012, 0.7878], ["Sr", 0.151, 0.4172, 0.6146], ["Sr", 0.6822, 0.185, 0.5627], ["O", 0.2404, 0.3016, 0.7425], ["O", 0.2066, 0.6061, 0.5845], ["Sr", 0.3229, 0.7302, 0.95], ["Sr", 0.2829, 0.9965, 0.8895], ["Tb", 0.0052, 0.1736, 0.5626], ["O", 0.0604, 0.5455, 0.9649], ["O", 0.5191, 0.9502, 0.9678], ["Sr", 0.0032, 0.8295, 0.5633], ["Sr", 0.8318, 0.4238, 0.9448], ["Sr", 0.6567, 0.6575, 0.62], ["O", 0.3999, 0.5313, 0.6291], ["O", 0.0431, 0.018, 0.7719], ["O", 0.5101, 0.8229, 0.7027], ["O", 0.8898, 0.973, 0.5858], ["O", 0.7304, 0.9026, 0.9144], ["O", 0.4765, 0.0382, 0.5384], ["O", 0.9429, 0.9377, 0.966], ["O", 0.7507, 0.38, 0.5367], ["O", 0.2236, 0.8609, 0.9678], ["O", 0.9523, 0.5873, 0.8144], ["Sr", 0.3552, 0.1793, 0.5641], ["O", 0.4936, 0.581, 0.9674], ["Sr", 0.9402, 0.9861, 0.8868], ["Sr", 0.4074, 0.2933, 0.713], ["O", 0.8095, 0.1034, 0.5378], ["Sr", 0.1353, 0.7279, 0.6144], ["Sr", 0.6471, 0.8757, 0.7409], ["O", 0.6199, 0.2822, 0.9659], ["Sr", 0.7117, 0.0649, 0.94], ["O", 0.1173, 0.4011, 0.7811], ["Sr", 0.448, 0.7052, 0.6602], ["Sr", 0.4073, 0.3586, 0.6513], ["Sr", 0.992, 0.1918, 0.7557], ["Sr", 0.8129, 0.0743, 0.6222], ["Tb", 0.6063, 0.1995, 0.7738], ["O", 0.8438, 0.2668, 0.6967], ["O", 0.4415, 0.159, 0.6793], ["Sr", 0.6868, 0.5327, 0.7531], ["O", 0.5639, 0.0369, 0.748], ["Tb", 0.6801, 0.5044, 0.5626], ["Sr", 0.3828, 0.1204, 0.8315], ["O", 0.4136, 0.2323, 0.9098], ["Sr", 0.421, 0.9834, 0.7129], ["Sr", 0.71, 0.7261, 0.9414], ["Sr", 0.7045, 0.8356, 0.5539], ["Sr", 0.0044, 0.8826, 0.7277], ["Sr", 0.7284, 0.0198, 0.6854], ["O", 0.1657, 0.09, 0.856], ["Tb", 0.9374, 0.3807, 0.7981], ["Sr", 0.4924, 0.3864, 0.9455], ["O", 0.1324, 0.3673, 0.5383], ["O", 0.4763, 0.4228, 0.5381], ["Sr", 0.0254, 0.7919, 0.9458], ["O", 0.1358, 0.563, 0.7008], ["O", 0.2967, 0.0079, 0.7927], ["O", 0.0458, 0.0296, 0.538], ["O", 0.4851, 0.3126, 0.7694], ["Tb", 0.635, 0.3571, 0.8916], ["Sr", 0.6944, 0.6315, 0.6868], ["Sr", 0.3521, 0.4544, 0.7743], ["Sr", 0.0826, 0.1449, 0.9411], ["O", 0.3777, 0.8817, 0.9167], ["O", 0.8492, 0.9638, 0.7141], ["O", 0.1202, 0.9071, 0.6416], ["Sr", 0.6483, 0.0363, 0.8262]]}, "structure_after_r2scan": {"lattice_angstrom": [[9.567, 5.524, 0.0], [-9.567, 5.524, 0.0], [0.0, 0.0, 55.67]], "sites_fractional": [["Ga", 0.0012, 0.5013, 0.4982], ["Ga", 0.1575, 0.8206, 0.5059], ["Ga", 0.0085, 0.0044, 0.5063], ["Ga", 0.1626, 0.3419, 0.5069], ["Ga", 0.3485, 0.672, 0.5067], ["Ga", 0.3343, 0.1679, 0.4985], ["Ga", 0.4929, 0.4878, 0.507], ["Ga", 0.664, 0.8322, 0.4968], ["Ga", 0.4974, 0.009, 0.5069], ["Ga", 0.6795, 0.3401, 0.5061], ["Ga", 0.83, 0.6744, 0.5058], ["Ga", 0.8261, 0.1564, 0.5062], ["N", 0.1757, 0.6645, 0.4926], ["N", 0.3244, 0.9938, 0.4931], ["N", 0.1694, 0.1764, 0.493], ["N", 0.3341, 0.4999, 0.4937], ["N", 0.5019, 0.8446, 0.4922], ["N", 0.5077, 0.3316, 0.4925], ["N", 0.6566, 0.6592, 0.4924], ["N", 0.8381, 0.9976, 0.4924], ["N", 0.6671, 0.1684, 0.4934], ["N", 0.8375, 0.5111, 0.4922], ["N", 1.0, 0.835, 0.4931], ["N", 0.9911, 0.3272, 0.4926], ["Ga", 0.1699, 0.6682, 0.4574], ["Ga", 0.3322, 0.9974, 0.4576], ["Ga", 0.1654, 0.1683, 0.4576], ["Ga", 0.3335, 0.5, 0.4587], ["Ga", 0.4977, 0.8349, 0.4572], ["Ga", 0.503, 0.335, 0.4574], ["Ga", 0.6652, 0.6631, 0.4572], ["Ga", 0.8363, 0.0019, 0.4572], ["Ga", 0.6666, 0.1668, 0.4585], ["Ga", 0.8322, 0.5015, 0.4572], ["Ga", 0.0, 0.8336, 0.4583], ["Ga", 0.9989, 0.3307, 0.4574], ["N", 0.0, 0.5, 0.4458], ["N", 0.1667, 0.8333, 0.4458], ["N", 0.0, 0.0, 0.4458], ["N", 0.1667, 0.3333, 0.4458], ["N", 0.3333, 0.6667, 0.4458], ["N", 0.3333, 0.1667, 0.4458], ["N", 0.5, 0.5, 0.4458], ["N", 0.6667, 0.8333, 0.4458], ["N", 0.5, 0.0, 0.4458], ["N", 0.6667, 0.3333, 0.4458], ["N", 0.8333, 0.6667, 0.4458], ["N", 0.8333, 0.1667, 0.4458], ["Ga", 0.0, 0.5, 0.4107], ["Ga", 0.1667, 0.8333, 0.4107], ["Ga", 0.0, 0.0, 0.4107], ["Ga", 0.1667, 0.3333, 0.4107], ["Ga", 0.3333, 0.6667, 0.4107], ["Ga", 0.3333, 0.1667, 0.4107], ["Ga", 0.5, 0.5, 0.4107], ["Ga", 0.6667, 0.8333, 0.4107], ["Ga", 0.5, 0.0, 0.4107], ["Ga", 0.6667, 0.3333, 0.4107], ["Ga", 0.8333, 0.6667, 0.4107], ["Ga", 0.8333, 0.1667, 0.4107], ["N", 0.1667, 0.6667, 0.3992], ["N", 0.3333, 1.0, 0.3992], ["N", 0.1667, 0.1667, 0.3992], ["N", 0.3333, 0.5, 0.3992], ["N", 0.5, 0.8333, 0.3992], ["N", 0.5, 0.3333, 0.3992], ["N", 0.6667, 0.6667, 0.3992], ["N", 0.8333, 1.0, 0.3992], ["N", 0.6667, 0.1667, 0.3992], ["N", 0.8333, 0.5, 0.3992], ["N", 0.0, 0.8333, 0.3992], ["N", 1.0, 0.3333, 0.3992], ["Ga", 0.1667, 0.6667, 0.364], ["Ga", 0.3333, 1.0, 0.364], ["Ga", 0.1667, 0.1667, 0.364], ["Ga", 0.3333, 0.5, 0.364], ["Ga", 0.5, 0.8333, 0.364], ["Ga", 0.5, 0.3333, 0.364], ["Ga", 0.6667, 0.6667, 0.364], ["Ga", 0.8333, 1.0, 0.364], ["Ga", 0.6667, 0.1667, 0.364], ["Ga", 0.8333, 0.5, 0.364], ["Ga", 0.0, 0.8333, 0.364], ["Ga", 1.0, 0.3333, 0.364], ["N", 0.0, 0.5, 0.3525], ["N", 0.1667, 0.8333, 0.3525], ["N", 0.0, 0.0, 0.3525], ["N", 0.1667, 0.3333, 0.3525], ["N", 0.3333, 0.6667, 0.3525], ["N", 0.3333, 0.1667, 0.3525], ["N", 0.5, 0.5, 0.3525], ["N", 0.6667, 0.8333, 0.3525], ["N", 0.5, 0.0, 0.3525], ["N", 0.6667, 0.3333, 0.3525], ["N", 0.8333, 0.6667, 0.3525], ["N", 0.8333, 0.1667, 0.3525], ["Ga", 0.0, 0.5, 0.3174], ["Ga", 0.1667, 0.8333, 0.3174], ["Ga", 0.0, 0.0, 0.3174], ["Ga", 0.1667, 0.3333, 0.3174], ["Ga", 0.3333, 0.6667, 0.3174], ["Ga", 0.3333, 0.1667, 0.3174], ["Ga", 0.5, 0.5, 0.3174], ["Ga", 0.6667, 0.8333, 0.3174], ["Ga", 0.5, 0.0, 0.3174], ["Ga", 0.6667, 0.3333, 0.3174], ["Ga", 0.8333, 0.6667, 0.3174], ["Ga", 0.8333, 0.1667, 0.3174], ["N", 0.1667, 0.6667, 0.3059], ["N", 0.3333, 1.0, 0.3059], ["N", 0.1667, 0.1667, 0.3059], ["N", 0.3333, 0.5, 0.3059], ["N", 0.5, 0.8333, 0.3059], ["N", 0.5, 0.3333, 0.3059], ["N", 0.6667, 0.6667, 0.3059], ["N", 0.8333, 1.0, 0.3059], ["N", 0.6667, 0.1667, 0.3059], ["N", 0.8333, 0.5, 0.3059], ["N", 0.0, 0.8333, 0.3059], ["N", 1.0, 0.3333, 0.3059], ["H", 0.3333, 1.0, 0.2876], ["H", 0.1667, 0.1667, 0.2876], ["H", 0.3333, 0.5, 0.2876], ["H", 0.5, 0.8333, 0.2876], ["H", 0.6667, 0.6667, 0.2876], ["H", 0.6667, 0.1667, 0.2876], ["H", 0.8333, 0.5, 0.2876], ["H", 0.0, 0.8333, 0.2876], ["H", 1.0, 0.3333, 0.2876], ["Ga", 0.0081, 0.5056, 0.9961], ["Ga", 0.1824, 0.8444, 0.9995], ["Ga", 0.9875, 0.9908, 0.9959], ["Ga", 0.1621, 0.3275, 0.0059], ["Ga", 0.3295, 0.664, 0.0088], ["Ga", 0.3305, 0.1681, 0.9977], ["Ga", 0.5027, 0.5136, 0.9976], ["Ga", 0.6686, 0.8369, 0.0041], ["Ga", 0.5084, 0.9979, 0.9979], ["Ga", 0.656, 0.3258, 0.9984], ["Ga", 0.8367, 0.6598, 0.9976], ["Ga", 0.8349, 0.1781, 0.9981], ["N", 0.1663, 0.6702, 0.0125], ["N", 0.3466, 0.011, 0.0112], ["N", 0.1576, 0.1581, 0.0108], ["N", 0.3316, 0.4967, 0.0123], ["N", 0.4992, 0.8294, 0.0132], ["N", 0.4951, 0.3416, 0.0102], ["N", 0.6732, 0.671, 0.0109], ["N", 0.8326, 0.0067, 0.0109], ["N", 0.6658, 0.1655, 0.0115], ["N", 0.8333, 0.492, 0.0101], ["N", 0.0042, 0.8329, 0.0095], ["N", 0.0037, 0.341, 0.0118], ["Ga", 0.1622, 0.6667, 0.0473], ["Ga", 0.3361, 0.0023, 0.0459], ["Ga", 0.1655, 0.1624, 0.0464], ["Ga", 0.3346, 0.498, 0.0481], ["Ga", 0.5018, 0.8363, 0.0482], ["Ga", 0.4996, 0.3339, 0.0453], ["Ga", 0.6683, 0.6659, 0.0464], ["Ga", 0.8357, 0.0033, 0.0462], ["Ga", 0.6664, 0.1669, 0.0459], ["Ga", 0.8328, 0.4979, 0.0451], ["Ga", 0.0001, 0.8331, 0.0451], ["Ga", 0.9981, 0.3348, 0.0467], ["N", 0.0, 0.5, 0.0581], ["N", 0.1667, 0.8333, 0.0581], ["N", 0.0, 0.0, 0.0581], ["N", 0.1667, 0.3333, 0.0581], ["N", 0.3333, 0.6667, 0.0581], ["N", 0.3333, 0.1667, 0.0581], ["N", 0.5, 0.5, 0.0581], ["N", 0.6667, 0.8333, 0.0581], ["N", 0.5, 0.0, 0.0581], ["N", 0.6667, 0.3333, 0.0581], ["N", 0.8333, 0.6667, 0.0581], ["N", 0.8333, 0.1667, 0.0581], ["Ga", 0.0, 0.5, 0.0933], ["Ga", 0.1667, 0.8333, 0.0933], ["Ga", 0.0, 0.0, 0.0933], ["Ga", 0.1667, 0.3333, 0.0933], ["Ga", 0.3333, 0.6667, 0.0933], ["Ga", 0.3333, 0.1667, 0.0933], ["Ga", 0.5, 0.5, 0.0933], ["Ga", 0.6667, 0.8333, 0.0933], ["Ga", 0.5, 0.0, 0.0933], ["Ga", 0.6667, 0.3333, 0.0933], ["Ga", 0.8333, 0.6667, 0.0933], ["Ga", 0.8333, 0.1667, 0.0933], ["N", 0.1667, 0.6667, 0.1048], ["N", 0.3333, 1.0, 0.1048], ["N", 0.1667, 0.1667, 0.1048], ["N", 0.3333, 0.5, 0.1048], ["N", 0.5, 0.8333, 0.1048], ["N", 0.5, 0.3333, 0.1048], ["N", 0.6667, 0.6667, 0.1048], ["N", 0.8333, 1.0, 0.1048], ["N", 0.6667, 0.1667, 0.1048], ["N", 0.8333, 0.5, 0.1048], ["N", 0.0, 0.8333, 0.1048], ["N", 1.0, 0.3333, 0.1048], ["Ga", 0.1667, 0.6667, 0.14], ["Ga", 0.3333, 1.0, 0.14], ["Ga", 0.1667, 0.1667, 0.14], ["Ga", 0.3333, 0.5, 0.14], ["Ga", 0.5, 0.8333, 0.14], ["Ga", 0.5, 0.3333, 0.14], ["Ga", 0.6667, 0.6667, 0.14], ["Ga", 0.8333, 1.0, 0.14], ["Ga", 0.6667, 0.1667, 0.14], ["Ga", 0.8333, 0.5, 0.14], ["Ga", 0.0, 0.8333, 0.14], ["Ga", 1.0, 0.3333, 0.14], ["N", 0.0, 0.5, 0.1515], ["N", 0.1667, 0.8333, 0.1515], ["N", 0.0, 0.0, 0.1515], ["N", 0.1667, 0.3333, 0.1515], ["N", 0.3333, 0.6667, 0.1515], ["N", 0.3333, 0.1667, 0.1515], ["N", 0.5, 0.5, 0.1515], ["N", 0.6667, 0.8333, 0.1515], ["N", 0.5, 0.0, 0.1515], ["N", 0.6667, 0.3333, 0.1515], ["N", 0.8333, 0.6667, 0.1515], ["N", 0.8333, 0.1667, 0.1515], ["Ga", 0.0, 0.5, 0.1866], ["Ga", 0.1667, 0.8333, 0.1866], ["Ga", 0.0, 0.0, 0.1866], ["Ga", 0.1667, 0.3333, 0.1866], ["Ga", 0.3333, 0.6667, 0.1866], ["Ga", 0.3333, 0.1667, 0.1866], ["Ga", 0.5, 0.5, 0.1866], ["Ga", 0.6667, 0.8333, 0.1866], ["Ga", 0.5, 0.0, 0.1866], ["Ga", 0.6667, 0.3333, 0.1866], ["Ga", 0.8333, 0.6667, 0.1866], ["Ga", 0.8333, 0.1667, 0.1866], ["N", 0.1667, 0.6667, 0.1981], ["N", 0.3333, 1.0, 0.1981], ["N", 0.1667, 0.1667, 0.1981], ["N", 0.3333, 0.5, 0.1981], ["N", 0.5, 0.8333, 0.1981], ["N", 0.5, 0.3333, 0.1981], ["N", 0.6667, 0.6667, 0.1981], ["N", 0.8333, 1.0, 0.1981], ["N", 0.6667, 0.1667, 0.1981], ["N", 0.8333, 0.5, 0.1981], ["N", 0.0, 0.8333, 0.1981], ["N", 1.0, 0.3333, 0.1981], ["H", 0.3333, 1.0, 0.2164], ["H", 0.1667, 0.1667, 0.2164], ["H", 0.3333, 0.5, 0.2164], ["H", 0.5, 0.8333, 0.2164], ["H", 0.6667, 0.6667, 0.2164], ["H", 0.6667, 0.1667, 0.2164], ["H", 0.8333, 0.5, 0.2164], ["H", 0.0, 0.8333, 0.2164], ["H", 1.0, 0.3333, 0.2164], ["O", 0.6316, 0.4664, 0.6503], ["O", 0.9986, 0.3193, 0.8374], ["O", 0.794, 0.6995, 0.5368], ["O", 0.1962, 0.2596, 0.5842], ["Sr", 0.961, 0.0816, 0.8232], ["Tb", 0.2321, 0.0845, 0.7667], ["Sr", 0.8929, 0.4414, 0.7317], ["Sr", 0.9976, 0.4984, 0.5609], ["O", 0.6455, 0.4221, 0.7152], ["O", 0.6531, 0.1531, 0.9102], ["O", 0.033, 0.8809, 0.9127], ["O", 0.4202, 0.7088, 0.5372], ["O", 0.7939, 0.0984, 0.7953], ["O", 0.6645, 0.4669, 0.9189], ["Sr", 0.6613, 0.2918, 0.6779], ["O", 0.2144, 0.9909, 0.7322], ["Sr", 0.3451, 0.5087, 0.5659], ["Sr", 0.0311, 0.3545, 0.6751], ["O", 0.2919, 0.7851, 0.6505], ["O", 0.7922, 0.3963, 0.8689], ["O", 0.2215, 0.9511, 0.5862], ["O", 0.5933, 0.6358, 0.5799], ["O", 0.4707, 0.3041, 0.8596], ["Sr", 0.6711, 0.4081, 0.8329], ["Sr", 0.2428, 0.2502, 0.8763], ["O", 0.4039, 0.9343, 0.8572], ["O", 0.7064, 0.8513, 0.6533], ["Sr", 0.8602, 0.2145, 0.8759], ["Sr", 0.0967, 0.0539, 0.611], ["Sr", 0.3097, 0.5512, 0.7212], ["Sr", 0.4303, 0.0574, 0.9433], ["O", 0.6447, 0.1558, 0.6384], ["O", 0.8757, 0.5925, 0.5851], ["Sr", 0.3184, 0.8267, 0.5621], ["O", 0.3784, 0.4511, 0.6897], ["O", 0.6018, 0.1921, 0.8162], ["Sr", 0.7588, 0.3888, 0.6192], ["O", 0.76, 0.9931, 0.8559], ["O", 0.9022, 0.2782, 0.5859], ["Sr", 0.0692, 0.6812, 0.6727], ["Sr", 0.5364, 0.9082, 0.89], ["O", 0.8612, 0.2299, 0.9673], ["O", 0.9935, 0.4891, 0.6416], ["O", 0.9047, 0.6556, 0.7553], ["O", 0.8265, 0.6241, 0.9658], ["O", 0.0196, 0.1695, 0.9005], ["O", 0.7507, 0.3374, 0.769], ["O", 0.5738, 0.3094, 0.5835], ["Sr", 0.9575, 0.9376, 0.6655], ["O", 0.9088, 0.7455, 0.6897], ["O", 0.4778, 0.5921, 0.7554], ["O", 0.0338, 0.1783, 0.6433], ["O", 0.12, 0.7536, 0.5366], ["Sr", 0.0188, 0.5291, 0.8502], ["O", 0.2922, 0.1635, 0.9659], ["Sr", 0.3823, 0.0182, 0.644], ["Sr", 0.035, 0.7551, 0.7897], ["Sr", 0.1381, 0.4135, 0.6157], ["Sr", 0.676, 0.1866, 0.5634], ["O", 0.2003, 0.2505, 0.7457], ["O", 0.2004, 0.6079, 0.5852], ["Sr", 0.3358, 0.7169, 0.9519], ["Sr", 0.2391, 0.9428, 0.8883], ["Tb", 0.9971, 0.1753, 0.5628], ["O", 0.0598, 0.5478, 0.9646], ["O", 0.5443, 0.9488, 0.968], ["Sr", 0.9965, 0.8311, 0.5639], ["Sr", 0.8149, 0.3951, 0.9453], ["Sr", 0.6247, 0.6425, 0.6228], ["O", 0.379, 0.5215, 0.6327], ["O", 0.0339, 0.0052, 0.7857], ["O", 0.4862, 0.7897, 0.7067], ["O", 0.8827, 0.976, 0.5857], ["O", 0.692, 0.8532, 0.9122], ["O", 0.4719, 0.0377, 0.5384], ["O", 0.9302, 0.9571, 0.9646], ["O", 0.745, 0.3812, 0.537], ["O", 0.2437, 0.8597, 0.9688], ["O", 0.9177, 0.5456, 0.816], ["Sr", 0.347, 0.1798, 0.5647], ["O", 0.4911, 0.5688, 0.9666], ["Sr", 0.8958, 0.9277, 0.8839], ["Sr", 0.3779, 0.2628, 0.7166], ["O", 0.8019, 0.102, 0.5376], ["Sr", 0.1183, 0.7195, 0.616], ["Sr", 0.5994, 0.8418, 0.7485], ["O", 0.6044, 0.2832, 0.967], ["Sr", 0.7557, 0.0411, 0.9405], ["O", 0.0572, 0.3828, 0.7739], ["Sr", 0.4269, 0.6955, 0.6642], ["Sr", 0.3751, 0.339, 0.6542], ["Sr", 0.9513, 0.1378, 0.7576], ["Sr", 0.7928, 0.0698, 0.6255], ["Tb", 0.5504, 0.1488, 0.7764], ["O", 0.8278, 0.245, 0.6975], ["O", 0.4135, 0.1336, 0.6823], ["Sr", 0.6518, 0.4945, 0.7569], ["O", 0.5334, 0.0154, 0.746], ["Tb", 0.6742, 0.507, 0.5632], ["Sr", 0.3479, 0.0771, 0.8317], ["O", 0.3574, 0.1842, 0.9105], ["Sr", 0.3753, 0.9408, 0.714], ["Sr", 0.714, 0.6944, 0.937], ["Sr", 0.6934, 0.835, 0.5559], ["Sr", 0.9649, 0.8415, 0.7286], ["Sr", 0.7123, 0.9954, 0.6956], ["O", 0.1268, 0.0365, 0.856], ["Tb", 0.8877, 0.335, 0.7978], ["Sr", 0.4659, 0.364, 0.9451], ["O", 0.1278, 0.3698, 0.5378], ["O", 0.4706, 0.4246, 0.5379], ["Sr", 0.0455, 0.7544, 0.9453], ["O", 0.1095, 0.5499, 0.7031], ["O", 0.3104, 0.9782, 0.7913], ["O", 0.0469, 0.0335, 0.538], ["O", 0.4431, 0.2764, 0.7723], ["Tb", 0.5963, 0.3055, 0.8916], ["Sr", 0.6607, 0.5992, 0.6891], ["Sr", 0.2928, 0.4121, 0.7767], ["Sr", 0.109, 0.0975, 0.9343], ["O", 0.3325, 0.8371, 0.9179], ["O", 0.8213, 0.9505, 0.7273], ["O", 0.1045, 0.9028, 0.6405], ["Sr", 0.6021, 0.9865, 0.8264]]}, "definitions": "The barrier for holes is the channel's valence edge less the insulator's, and that for electrons is the insulator's conduction edge less the channel's. By our own rule, the glass's valence edge passes over one filled level for every 20 anions, which in oxides usually puts it 0.2 to 0.7 eV under the highest, and with nitrogen can put it further. Its conduction edge passes over up to as many empty levels that are spread over fewer than ten atoms.", "run_times": ["r²SCAN and HSE06 on the channel's crystal in our DFT code (4 atoms): 11 s on 16 vCPUs (Intel Xeon).", "melt, quench and vibrations of the glass with PET-MAD, 6 runs (92 atoms): 839 to 1,090 s each on 4 vCPUs (AMD EPYC, Intel Xeon).", "r²SCAN relaxation of the glass in our DFT code, 6 runs (92 atoms): 147 to 1,183 s each on 16 vCPUs (AMD EPYC, Intel Xeon).", "levels of the glass in our DFT code, once with HSE06 and twice with dielectric-dependent PBE0, 6 runs (92 atoms): 291 to 490 s each on 16 vCPUs (AMD EPYC, Intel Xeon).", "melt and quench of the insulator on the channel with PET-MAD, 10 runs (292 atoms): 576 to 1,419 s each on 16 vCPUs (AMD EPYC, Intel Xeon).", "r²SCAN relaxation of the stack in our DFT code, 10 runs (382 atoms): 804 to 1,933 s each on 16 vCPUs (AMD EPYC, Intel Xeon)."]}